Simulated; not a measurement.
{"formula": "V6MoRh5", "space_group": "P2/m", "property": "Bader charges", "method": {"name": "r²SCAN, with Bader's analysis of the density", "program": "our DFT code", "known_error": "In our tests on over 100 crystals, our DFT code's and VASP's mean charges of an element differed by 0.01 e in the median, and by about 0.3 e at most, in perchlorates, where our DFT code's match a calculation with all the electrons."}, "notes": ["Sites are numbered by element in the order of the structure's list, and are given only where an element's atoms differ by 0.05 e or more.", "A Bader charge is not an oxidation state: in a salt it's usually smaller, and in an alloy it also counts how the atoms share the space.", "Our own script averages the atoms' charges, and gives any maximum of the density on a bond between two like atoms of a non-metal or metalloid to those atoms.", "Electrons between the atoms, as in an electride, count as an atom's unless the density has a maximum there."], "caution": "The crystal's structure or ground state is in some doubt; see the notes after the results.", "structure": {"cell": {"a": 4.403, "b": 5.748, "c": 6.664, "beta": 102.99}, "sites": [["V", "2i", 0, 0.2458, 0], ["V", "4o", 0.3775, 0.2505, 0.6469], ["Mo", "1d", 0.5, 0, 0], ["Rh", "1e", 0.5, 0.5, 0], ["Rh", "2m", 0.1072, 0, 0.3203], ["Rh", "2n", 0.1061, 0.5, 0.3148]], "relaxed_in": "r²SCAN", "starting_structure": "a calculated one from the Alexandria database"}, "values": {"mean_charges_e": {"V": 1.03, "Mo": -0.28, "Rh": -1.18}, "charges_of_unlike_sites_e": {"V1": 1.07, "V2": 1.01, "Rh1": -1.15, "Rh2": -1.25, "Rh3": -1.12}, "mean_basin_volumes_Å3": {"V": 9.8, "Mo": 16.8, "Rh": 17.8}}, "ground_state": {"method": "r²SCAN", "program": "our DFT code", "energy_above_hull_meV_per_atom": 77, "magnetic_order": "antiferromagnetic", "kind_of_order_is_decided_in_this_method": false}, "notes_on_the_results": {"notes": ["The remaining notes are on the crystal's structure and ground state.", "The magnetic order is undecided, since the lowest states are too close to rank with confidence. DFT often gives a metal weak moments that the real one lacks, so this one's may not be real."]}, "run_times": {"this_property": ["Our DFT code, r²SCAN single point with Bader charges (24 atoms, 264 k-points, spin-polarised): 5.8 min on 16 vCPUs (Intel Xeon)."]}}